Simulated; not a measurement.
{"formula": "Bi2S3", "space_group": "Pnma", "property": "relaxed structure and ground state", "method": {"name": "r²SCAN+D4", "program": "dft", "in_general": "The crystal is relaxed with density functional theory in a plane-wave PAW code, using r²SCAN+D4, with spin. That is r²SCAN, a meta-GGA functional, with the D4 correction for dispersion forces. DFT starts from a learned potential's guess (PET-MAD or PET-OMat) where that lies near the starting structure, and from the starting structure too where the guess goes far. A few collinear magnetic orders are tried wherever a moment survives, and the relaxation keeps the starting symmetry unless such an order lowers it. All this is at 0 K, for perfectly ordered crystals, without zero-point energy, spin–orbit coupling or a Hubbard U. D4 adds an attraction between pairs of atoms, whose strength goes by their elements, their numbers of neighbours and their estimated charges, and a term for triples. For many elements the pairs' strength can change abruptly with the number of neighbours, which put steps of up to 40 meV per atom in the energies of their measured crystals as we scaled the cells. Such steps turned up with Be, Na, Mg, K, Ca, Cr, Mn, Fe, Co, Ni, Rb, Sr, Tc, Ru, Pd, In, Sn, Cs, Ba, Eu, Re, Os, Tl and Pb, though seldom with some of them. Smaller ones, of up to about 7 meV per atom, also turned up with some of the other elements, most often Mo and W.", "caveats": ["Spin–orbit coupling, which is left out, may narrow or close this gap. In our tests on 266 insulators with bismuth, pooled over methods from PBE and r²SCAN to hybrids and G₀W₀, it took 0.45 eV off the gap in the median, and up to 1.7."]}, "values": {"volume_Å3_per_atom": 25.29, "density_g_per_cm3": 6.75, "formation_energy_eV_per_atom": -0.452, "band_gap_eV": 1.67, "least_direct_gap_eV": 1.7, "magnetic_order": "none"}, "structure": {"cell": {"a": 11.425, "b": 3.989, "c": 11.1}, "sites": [["Bi", "4c", 0.0151, 0.25, 0.1741], ["Bi", "4c", 0.3407, 0.25, 0.9671], ["S", "4c", 0.0487, 0.25, 0.6285], ["S", "4c", 0.2131, 0.25, 0.3074], ["S", "4c", 0.3785, 0.25, 0.5571]], "relaxed_in": "r²SCAN+D4", "starting_structure": "a measured one from the Crystallography Open Database", "before_relaxation": {"space_group": "Pnma", "cell": {"a": 11.354, "b": 3.991, "c": 11.188}, "sites": [["Bi", "4c", 0.0167, 0.25, 0.1744], ["Bi", "4c", 0.3408, 0.25, 0.9659], ["S", "4c", 0.0492, 0.25, 0.6287], ["S", "4c", 0.2171, 0.25, 0.308], ["S", "4c", 0.3752, 0.25, 0.5575]]}}, "measured": ["Measured at an unlisted temperature: a = 11.354 Å, b = 3.991 Å and c = 11.188 Å (Kyono and Kimata, American Mineralogist 89, 932, 2004; COD 9003474). The relaxed volume is 0.2% smaller. In the measured cell, the relaxed fractional coordinates put every atom within 0.05 Å of its measured place."], "notes_on_the_results": {"notes": ["Relaxed Bi₂S₃: space group Pnma, 20 atoms in the primitive cell, 25.29 Å³ per atom, 6.75 g/cm³", "Neighbours: Bi1 has 6 S at 2.67 to 3.05 Å [1 more S at 3.46 Å]. Bi2 has 7 S (5 at 2.60 to 2.96 and 2 at 3.35 Å). S1 has 5 Bi (1 at 2.60, 2 at 2.96 and 2 at 3.05 Å). S2 has 3 Bi (1 at 2.70 and 2 at 2.74 Å). S3 has 5 Bi (2 at 2.67, 1 at 3.00 and 2 at 3.35 Å, the nearest two 97° apart). The shortest Bi–Bi distance is 3.99 Å.", "The strongest bonds, judged by their lengths, form layers, and the shortest contact between those is Bi–S at 3.35 Å.", "Formation energy: −0.452 eV per atom, from rhombohedral Bi (space group R-3m) and orthorhombic S₈ (space group Fddd).", "Magnetism: no moments survive from a start with parallel spins.", "Band gap (r²SCAN+D4): 1.67 eV, indirect, from a point near k = (0.33, 0, 0) to a point near k = (0, 0, 0.17). At their nearest, the two edges' k-points lie 0.21 Å⁻¹ apart. The least direct gap is 1.70 eV, at a point near k = (0, 0, 0.22). Spin–orbit coupling, which is left out, may narrow or close this gap. In our tests on 266 insulators with bismuth, pooled over methods from PBE and r²SCAN to hybrids and G₀W₀, it took 0.45 eV off the gap in the median, and up to 1.7. Here k is in the reciprocal axes of the conventional cell."]}, "run_times": {"this_calculation": ["r²SCAN+D4 single point (20 atoms, 20 k-points, spin-polarised): 41 s on 4 vCPUs (Intel Xeon).", "r²SCAN+D4 relaxation, 2 runs (20 atoms): 19 s (84 k-points, 2 steps) and 49 s (20 k-points, 11 steps) on 16 vCPUs (Intel Xeon).", "r²SCAN+D4 single point with band energies, 2 runs (20 atoms, 20 k-points): 9 s (bands at 30 k-points) and 15 s (bands at 58 k-points) on 16 vCPUs (Intel Xeon).", "r²SCAN+D4 single point with band energies, 3 runs (20 atoms, 20 k-points): from 14 s (bands at 7 k-points) to 17 s (bands at 10 k-points) on 4 vCPUs (Intel Xeon), summing to 48 s.", "Together these used 30 vCPU-minutes."]}}